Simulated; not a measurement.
{"material": "amorphous Sc₀.₈Hf₀.₂O₁.₃₇N₀.₁₅ on GaN", "family": "amorphous insulators on GaN and silicon carbide", "design": {"channel": "GaN", "host": "Sc", "guest": "Hf", "share": 0.2, "nitrogen": 0.1}, "what": "one periodic stack of amorphous Sc₀.₈Hf₀.₂O₁.₃₇N₀.₁₅ and GaN(0001), with two interfaces", "formula": "Ga120Hf9Sc36H18N128O69", "method": "Quenched from the melt with the learned potential PET-MAD, and partly relaxed in r²SCAN with the channel's inner planes held. The barriers use this stack's line-up, HSE06 edges for the channel, and dielectric-dependent PBE0 edges for the vibrating glass. The channel is two mirrored halves, whose backs are capped with hydrogen and face each other across a gap.", "check_against_measurements": {"summary": "Barriers for holes were compared with 18 photoemission values from three groups, mostly of simple oxides on GaN. A change of insulator within one group's values was 0.63 eV off, against 1.03 eV for predicting no change, but among the metal oxides alone it was hardly better than predicting no change. Barriers for electrons failed the same check (1.6 eV off, no better than no change), and oxynitrides, the interface's own dipole and the other properties are unchecked.", "properties": {"barrier for holes": {"bar": "missed, with an error in a change of 0.63 eV, where 0.5 was allowed and predicting no change gives 1.03", "least_change_taken_as_resolved": "0.65 eV"}}, "failed": {"barrier for electrons": "an error in a change of 1.63 eV, against a bar of 0.50 and 1.60 for predicting no change"}}, "known_limit": "Against 12 measured cases on GaN and SiC, ten of this method's conduction edges were within about 0.8 eV, as often high as low. MgO's was about 3 eV too low, and that of an oxide of Al and Ti 1.5 eV too high. So a change in the barrier for electrons between insulators was no better than predicting none.", "caveats": ["By our own rule, a cell is partly crystallised if its cations' strongest Bragg peak is over half a perfect crystal's. Glassy ones have 0.15 to 0.4 of it, and some lie between.", "The hybrid's gaps of these glasses can miss those of real films by about 2 eV either way. Silica's is 9.9 eV against a measured 8.9 (Afanas'ev and Stesmans, 2000), and MgO's barriers on GaN are 2.3 eV for holes and 0.1 for electrons, against a measured 1.2 and 2.8 (Supardan and colleagues, 2019)."], "quench_ps": 14.1, "partly_crystallised": false, "strongest_bragg_peak_of_the_cations": 0.383, "barriers_ev": {"electrons": 1.344, "holes": 0.539}, "r2scan_gap_at_one_k_point_ev": 2.335, "largest_force_left_ev_angstrom": 0.086, "structure_from_learned_potential": {"lattice_angstrom": [[9.567, 5.524, 0.0], [-9.567, 5.524, 0.0], [0.0, 0.0, 46.818]], "sites_fractional": [["Ga", 0.9999, 0.4995, 0.5999], ["Ga", 0.1654, 0.8297, 0.6003], ["Ga", 0.0006, 0.9964, 0.5982], ["Ga", 0.1667, 0.3304, 0.5979], ["Ga", 0.3306, 0.6644, 0.6004], ["Ga", 0.3341, 0.1652, 0.6009], ["Ga", 0.4993, 0.4956, 0.5985], ["Ga", 0.6643, 0.829, 0.5974], ["Ga", 0.4985, 0.9972, 0.5986], ["Ga", 0.6657, 0.3312, 0.6001], ["Ga", 0.8345, 0.6636, 0.601], ["Ga", 0.8319, 0.1637, 0.5975], ["N", 0.1649, 0.6645, 0.5857], ["N", 0.3314, 0.9972, 0.586], ["N", 0.1671, 0.1638, 0.5853], ["N", 0.3333, 0.4985, 0.5855], ["N", 0.4977, 0.8304, 0.5851], ["N", 0.4999, 0.3298, 0.5856], ["N", 0.6665, 0.6626, 0.5854], ["N", 0.8333, 0.9972, 0.5851], ["N", 0.6651, 0.1649, 0.5855], ["N", 0.8323, 0.4959, 0.5859], ["N", 0.0002, 0.8302, 0.5856], ["N", 0.9995, 0.3321, 0.5856], ["Ga", 0.1665, 0.6666, 0.5442], ["Ga", 0.3326, 0.9995, 0.5443], ["Ga", 0.1672, 0.1663, 0.5438], ["Ga", 0.3337, 0.5004, 0.5439], ["Ga", 0.4992, 0.8328, 0.5437], ["Ga", 0.5, 0.3326, 0.544], ["Ga", 0.6671, 0.6658, 0.5438], ["Ga", 0.8336, 0.9996, 0.5434], ["Ga", 0.6661, 0.1668, 0.5438], ["Ga", 0.8332, 0.4995, 0.5443], ["Ga", 0.0, 0.8323, 0.5441], ["Ga", 0.0002, 0.3339, 0.5438], ["N", 0.0, 0.5, 0.5301], ["N", 0.1667, 0.8333, 0.5301], ["N", 0.0, 0.0, 0.5301], ["N", 0.1667, 0.3333, 0.5301], ["N", 0.3333, 0.6667, 0.5301], ["N", 0.3333, 0.1667, 0.5301], ["N", 0.5, 0.5, 0.5301], ["N", 0.6667, 0.8333, 0.5301], ["N", 0.5, 0.0, 0.5301], ["N", 0.6667, 0.3333, 0.5301], ["N", 0.8333, 0.6667, 0.5301], ["N", 0.8333, 0.1667, 0.5301], ["Ga", 0.0, 0.5, 0.4883], ["Ga", 0.1667, 0.8333, 0.4883], ["Ga", 0.0, 0.0, 0.4883], ["Ga", 0.1667, 0.3333, 0.4883], ["Ga", 0.3333, 0.6667, 0.4883], ["Ga", 0.3333, 0.1667, 0.4883], ["Ga", 0.5, 0.5, 0.4883], ["Ga", 0.6667, 0.8333, 0.4883], ["Ga", 0.5, 0.0, 0.4883], ["Ga", 0.6667, 0.3333, 0.4883], ["Ga", 0.8333, 0.6667, 0.4883], ["Ga", 0.8333, 0.1667, 0.4883], ["N", 0.1667, 0.6667, 0.4747], ["N", 0.3333, 1.0, 0.4747], ["N", 0.1667, 0.1667, 0.4747], ["N", 0.3333, 0.5, 0.4747], ["N", 0.5, 0.8333, 0.4747], ["N", 0.5, 0.3333, 0.4747], ["N", 0.6667, 0.6667, 0.4747], ["N", 0.8333, 1.0, 0.4747], ["N", 0.6667, 0.1667, 0.4747], ["N", 0.8333, 0.5, 0.4747], ["N", 0.0, 0.8333, 0.4747], ["N", 1.0, 0.3333, 0.4747], ["Ga", 0.1667, 0.6667, 0.4329], ["Ga", 0.3333, 1.0, 0.4329], ["Ga", 0.1667, 0.1667, 0.4329], ["Ga", 0.3333, 0.5, 0.4329], ["Ga", 0.5, 0.8333, 0.4329], ["Ga", 0.5, 0.3333, 0.4329], ["Ga", 0.6667, 0.6667, 0.4329], ["Ga", 0.8333, 1.0, 0.4329], ["Ga", 0.6667, 0.1667, 0.4329], ["Ga", 0.8333, 0.5, 0.4329], ["Ga", 0.0, 0.8333, 0.4329], ["Ga", 1.0, 0.3333, 0.4329], ["N", 0.0, 0.5, 0.4192], ["N", 0.1667, 0.8333, 0.4192], ["N", 0.0, 0.0, 0.4192], ["N", 0.1667, 0.3333, 0.4192], ["N", 0.3333, 0.6667, 0.4192], ["N", 0.3333, 0.1667, 0.4192], ["N", 0.5, 0.5, 0.4192], ["N", 0.6667, 0.8333, 0.4192], ["N", 0.5, 0.0, 0.4192], ["N", 0.6667, 0.3333, 0.4192], ["N", 0.8333, 0.6667, 0.4192], ["N", 0.8333, 0.1667, 0.4192], ["Ga", 0.0, 0.5, 0.3774], ["Ga", 0.1667, 0.8333, 0.3774], ["Ga", 0.0, 0.0, 0.3774], ["Ga", 0.1667, 0.3333, 0.3774], ["Ga", 0.3333, 0.6667, 0.3774], ["Ga", 0.3333, 0.1667, 0.3774], ["Ga", 0.5, 0.5, 0.3774], ["Ga", 0.6667, 0.8333, 0.3774], ["Ga", 0.5, 0.0, 0.3774], ["Ga", 0.6667, 0.3333, 0.3774], ["Ga", 0.8333, 0.6667, 0.3774], ["Ga", 0.8333, 0.1667, 0.3774], ["N", 0.1667, 0.6667, 0.3637], ["N", 0.3333, 1.0, 0.3637], ["N", 0.1667, 0.1667, 0.3637], ["N", 0.3333, 0.5, 0.3637], ["N", 0.5, 0.8333, 0.3637], ["N", 0.5, 0.3333, 0.3637], ["N", 0.6667, 0.6667, 0.3637], ["N", 0.8333, 1.0, 0.3637], ["N", 0.6667, 0.1667, 0.3637], ["N", 0.8333, 0.5, 0.3637], ["N", 0.0, 0.8333, 0.3637], ["N", 1.0, 0.3333, 0.3637], ["H", 0.3333, 1.0, 0.3419], ["H", 0.1667, 0.1667, 0.3419], ["H", 0.3333, 0.5, 0.3419], ["H", 0.5, 0.8333, 0.3419], ["H", 0.6667, 0.6667, 0.3419], ["H", 0.6667, 0.1667, 0.3419], ["H", 0.8333, 0.5, 0.3419], ["H", 0.0, 0.8333, 0.3419], ["H", 1.0, 0.3333, 0.3419], ["Ga", 0.9983, 0.5068, 0.999], ["Ga", 0.1646, 0.8383, 0.9991], ["Ga", 0.0014, 0.0033, 0.0035], ["Ga", 0.1661, 0.3375, 0.0007], ["Ga", 0.334, 0.6737, 0.9997], ["Ga", 0.3307, 0.1693, 0.001], ["Ga", 0.4984, 0.501, 0.0019], ["Ga", 0.6641, 0.8351, 0.0003], ["Ga", 0.4995, 0.0096, 0.9995], ["Ga", 0.6679, 0.3395, 0.9988], ["Ga", 0.8299, 0.6717, 0.998], ["Ga", 0.8339, 0.1711, 0.0006], ["N", 0.1661, 0.6722, 0.0131], ["N", 0.331, 0.0024, 0.0133], ["N", 0.1673, 0.1721, 0.0151], ["N", 0.332, 0.5057, 0.0135], ["N", 0.4994, 0.8418, 0.0133], ["N", 0.5002, 0.3337, 0.0138], ["N", 0.665, 0.6692, 0.0141], ["N", 0.8315, 0.0026, 0.0138], ["N", 0.6674, 0.1722, 0.0132], ["N", 0.832, 0.5061, 0.0131], ["N", 0.9981, 0.8336, 0.014], ["N", 0.9997, 0.3399, 0.0131], ["Ga", 0.1665, 0.6674, 0.055], ["Ga", 0.3328, 0.9997, 0.0553], ["Ga", 0.1674, 0.1677, 0.0563], ["Ga", 0.3331, 0.501, 0.0555], ["Ga", 0.4998, 0.8344, 0.0552], ["Ga", 0.5007, 0.3332, 0.0556], ["Ga", 0.6674, 0.6672, 0.0555], ["Ga", 0.8325, 0.0001, 0.0557], ["Ga", 0.6666, 0.1674, 0.0552], ["Ga", 0.8332, 0.5009, 0.0549], ["Ga", 0.9997, 0.8321, 0.0556], ["Ga", 0.0002, 0.3348, 0.0552], ["N", 0.0, 0.5, 0.0691], ["N", 0.1667, 0.8333, 0.0691], ["N", 0.0, 0.0, 0.0691], ["N", 0.1667, 0.3333, 0.0691], ["N", 0.3333, 0.6667, 0.0691], ["N", 0.3333, 0.1667, 0.0691], ["N", 0.5, 0.5, 0.0691], ["N", 0.6667, 0.8333, 0.0691], ["N", 0.5, 0.0, 0.0691], ["N", 0.6667, 0.3333, 0.0691], ["N", 0.8333, 0.6667, 0.0691], ["N", 0.8333, 0.1667, 0.0691], ["Ga", 0.0, 0.5, 0.1109], ["Ga", 0.1667, 0.8333, 0.1109], ["Ga", 0.0, 0.0, 0.1109], ["Ga", 0.1667, 0.3333, 0.1109], ["Ga", 0.3333, 0.6667, 0.1109], ["Ga", 0.3333, 0.1667, 0.1109], ["Ga", 0.5, 0.5, 0.1109], ["Ga", 0.6667, 0.8333, 0.1109], ["Ga", 0.5, 0.0, 0.1109], ["Ga", 0.6667, 0.3333, 0.1109], ["Ga", 0.8333, 0.6667, 0.1109], ["Ga", 0.8333, 0.1667, 0.1109], ["N", 0.1667, 0.6667, 0.1246], ["N", 0.3333, 1.0, 0.1246], ["N", 0.1667, 0.1667, 0.1246], ["N", 0.3333, 0.5, 0.1246], ["N", 0.5, 0.8333, 0.1246], ["N", 0.5, 0.3333, 0.1246], ["N", 0.6667, 0.6667, 0.1246], ["N", 0.8333, 1.0, 0.1246], ["N", 0.6667, 0.1667, 0.1246], ["N", 0.8333, 0.5, 0.1246], ["N", 0.0, 0.8333, 0.1246], ["N", 1.0, 0.3333, 0.1246], ["Ga", 0.1667, 0.6667, 0.1664], ["Ga", 0.3333, 1.0, 0.1664], ["Ga", 0.1667, 0.1667, 0.1664], ["Ga", 0.3333, 0.5, 0.1664], ["Ga", 0.5, 0.8333, 0.1664], ["Ga", 0.5, 0.3333, 0.1664], ["Ga", 0.6667, 0.6667, 0.1664], ["Ga", 0.8333, 1.0, 0.1664], ["Ga", 0.6667, 0.1667, 0.1664], ["Ga", 0.8333, 0.5, 0.1664], ["Ga", 0.0, 0.8333, 0.1664], ["Ga", 1.0, 0.3333, 0.1664], ["N", 0.0, 0.5, 0.1801], ["N", 0.1667, 0.8333, 0.1801], ["N", 0.0, 0.0, 0.1801], ["N", 0.1667, 0.3333, 0.1801], ["N", 0.3333, 0.6667, 0.1801], ["N", 0.3333, 0.1667, 0.1801], ["N", 0.5, 0.5, 0.1801], ["N", 0.6667, 0.8333, 0.1801], ["N", 0.5, 0.0, 0.1801], ["N", 0.6667, 0.3333, 0.1801], ["N", 0.8333, 0.6667, 0.1801], ["N", 0.8333, 0.1667, 0.1801], ["Ga", 0.0, 0.5, 0.2219], ["Ga", 0.1667, 0.8333, 0.2219], ["Ga", 0.0, 0.0, 0.2219], ["Ga", 0.1667, 0.3333, 0.2219], ["Ga", 0.3333, 0.6667, 0.2219], ["Ga", 0.3333, 0.1667, 0.2219], ["Ga", 0.5, 0.5, 0.2219], ["Ga", 0.6667, 0.8333, 0.2219], ["Ga", 0.5, 0.0, 0.2219], ["Ga", 0.6667, 0.3333, 0.2219], ["Ga", 0.8333, 0.6667, 0.2219], ["Ga", 0.8333, 0.1667, 0.2219], ["N", 0.1667, 0.6667, 0.2356], ["N", 0.3333, 1.0, 0.2356], ["N", 0.1667, 0.1667, 0.2356], ["N", 0.3333, 0.5, 0.2356], ["N", 0.5, 0.8333, 0.2356], ["N", 0.5, 0.3333, 0.2356], ["N", 0.6667, 0.6667, 0.2356], ["N", 0.8333, 1.0, 0.2356], ["N", 0.6667, 0.1667, 0.2356], ["N", 0.8333, 0.5, 0.2356], ["N", 0.0, 0.8333, 0.2356], ["N", 1.0, 0.3333, 0.2356], ["H", 0.3333, 1.0, 0.2574], ["H", 0.1667, 0.1667, 0.2574], ["H", 0.3333, 0.5, 0.2574], ["H", 0.5, 0.8333, 0.2574], ["H", 0.6667, 0.6667, 0.2574], ["H", 0.6667, 0.1667, 0.2574], ["H", 0.8333, 0.5, 0.2574], ["H", 0.0, 0.8333, 0.2574], ["H", 1.0, 0.3333, 0.2574], ["Hf", 0.3269, 0.3264, 0.9376], ["Sc", 0.2, 0.3473, 0.8306], ["O", 0.4849, 0.0489, 0.8133], ["O", 0.6623, 0.5467, 0.85], ["Hf", 0.9821, 0.8476, 0.9372], ["Sc", 0.6704, 0.1616, 0.663], ["O", 0.3992, 0.4173, 0.8048], ["O", 0.149, 0.0107, 0.7835], ["O", 0.5037, 0.0374, 0.9584], ["Sc", 0.3292, 0.9946, 0.6632], ["O", 0.4247, 0.2478, 0.9092], ["Sc", 0.3435, 0.0422, 0.9322], ["O", 0.1778, 0.8655, 0.8322], ["O", 0.7028, 0.5581, 0.9057], ["N", 0.8997, 0.959, 0.9105], ["O", 0.1631, 0.9959, 0.6844], ["O", 0.8395, 0.3075, 0.6854], ["O", 0.1634, 0.3142, 0.9613], ["Sc", 0.5053, 0.8669, 0.9392], ["O", 0.5471, 0.7554, 0.9102], ["Hf", 0.5196, 0.4425, 0.7724], ["O", 0.1326, 0.13, 0.8448], ["O", 0.0059, 0.6004, 0.8569], ["O", 0.0004, 0.6965, 0.9099], ["O", 0.8158, 0.8244, 0.6847], ["O", 0.6623, 0.4906, 0.6842], ["O", 0.3964, 0.4315, 0.7415], ["O", 0.1727, 0.479, 0.6863], ["O", 0.0008, 0.9962, 0.6385], ["Sc", 0.171, 0.6774, 0.9375], ["O", 0.9887, 0.1561, 0.6827], ["O", 0.4271, 0.4978, 0.9115], ["O", 0.6634, 0.3219, 0.6407], ["O", 0.249, 0.7646, 0.7863], ["O", 0.0035, 0.6583, 0.6856], ["Hf", 0.382, 0.6341, 0.8829], ["O", 0.692, 0.3474, 0.9592], ["N", 0.8208, 0.6857, 0.9572], ["O", 0.0154, 0.3106, 0.8518], ["N", 0.3742, 0.4827, 0.8572], ["Sc", 0.9988, 0.4346, 0.8799], ["O", 0.5126, 0.6703, 0.6844], ["Sc", 0.0431, 0.3725, 0.776], ["Sc", 0.6608, 0.817, 0.7131], ["O", 0.6329, 0.8131, 0.9616], ["O", 0.8292, 0.1578, 0.6375], ["Sc", 0.6904, 0.8466, 0.7785], ["O", 0.6491, 0.0292, 0.9125], ["O", 0.5305, 0.79, 0.7464], ["Sc", 0.0152, 0.07, 0.7673], ["O", 0.5036, 0.145, 0.6878], ["Sc", 0.3047, 0.9639, 0.7909], ["Sc", 0.4991, 0.3234, 0.6676], ["Hf", 0.1683, 0.1554, 0.6635], ["O", 0.4852, 0.4829, 0.9626], ["O", 0.5956, 0.3179, 0.7756], ["Hf", 0.5354, 0.6011, 0.8287], ["O", 0.1751, 0.9714, 0.9028], ["N", 0.3335, 0.1655, 0.641], ["O", 0.0117, 0.0061, 0.9639], ["O", 0.3524, 0.8458, 0.688], ["Sc", 0.3511, 0.675, 0.7711], ["O", 0.571, 0.763, 0.8573], ["O", 0.4375, 0.0243, 0.7568], ["Sc", 0.5162, 0.4266, 0.8842], ["Sc", 0.1738, 0.6644, 0.6681], ["O", 0.6828, 0.0085, 0.7968], ["Sc", 0.5082, 0.008, 0.7191], ["Sc", 0.8306, 0.5156, 0.9359], ["O", 0.9532, 0.8485, 0.8609], ["O", 0.4964, 0.7406, 0.8044], ["O", 0.8448, 0.279, 0.7933], ["O", 0.1838, 0.5092, 0.8066], ["O", 0.3323, 0.7013, 0.9603], ["Sc", 0.9934, 0.8148, 0.6664], ["Sc", 0.8284, 0.987, 0.66], ["O", 0.5036, 0.9977, 0.6387], ["Sc", 0.8354, 0.4972, 0.6664], ["Hf", 0.0737, 0.0552, 0.8846], ["Sc", 0.3397, 0.5037, 0.6598], ["O", 0.8858, 0.9521, 0.8015], ["O", 0.3261, 0.855, 0.913], ["Sc", 0.4955, 0.8252, 0.661], ["O", 0.1655, 0.3243, 0.638], ["N", 0.8393, 0.6587, 0.6405], ["Sc", 0.8495, 0.6478, 0.8713], ["O", 0.1605, 0.8555, 0.9579], ["O", 0.1681, 0.8255, 0.6408], ["Sc", 0.1807, 0.8048, 0.8789], ["O", 0.6482, 0.6353, 0.7867], ["O", 0.4964, 0.4859, 0.6389], ["N", 0.6708, 0.9847, 0.6902], ["O", 0.1474, 0.2222, 0.9105], ["Sc", 0.8691, 0.1419, 0.8206], ["O", 0.3173, 0.7482, 0.8556], ["O", 0.8425, 0.1729, 0.9604], ["Sc", 0.6176, 0.6476, 0.938], ["Sc", 0.7124, 0.925, 0.8881], ["Sc", 0.9891, 0.1432, 0.9413], ["Sc", 0.6701, 0.6504, 0.6605], ["Sc", 0.5465, 0.9145, 0.8307], ["O", 0.8396, 0.3632, 0.9084], ["Sc", 0.8526, 0.1417, 0.7186], ["O", 0.0024, 0.494, 0.6402], ["O", 0.6952, 0.1421, 0.7397], ["O", 0.1819, 0.5678, 0.9004], ["Sc", 0.999, 0.3278, 0.661], ["Sc", 0.7121, 0.2007, 0.9359], ["O", 0.3114, 0.3276, 0.6866], ["Hf", 0.6318, 0.1598, 0.7795], ["O", 0.6647, 0.8289, 0.6371], ["O", 0.2001, 0.5249, 0.748], ["N", 0.3278, 0.6624, 0.6404], ["O", 0.0017, 0.5388, 0.9597], ["Hf", 0.2197, 0.3928, 0.722], ["O", 0.324, 0.1677, 0.9612], ["O", 0.8216, 0.9526, 0.743], ["N", 0.0443, 0.2424, 0.741], ["Sc", 0.0498, 0.9487, 0.8228], ["O", 0.0611, 0.2262, 0.7979], ["O", 0.7328, 0.0356, 0.8525], ["Sc", 0.17, 0.6715, 0.8244]]}, "structure_after_r2scan": {"lattice_angstrom": [[9.567, 5.524, 0.0], [-9.567, 5.524, 0.0], [0.0, 0.0, 46.818]], "sites_fractional": [["Ga", 0.0015, 0.4982, 0.6001], ["Ga", 0.1674, 0.8284, 0.6005], ["Ga", 0.0026, 0.9953, 0.5982], ["Ga", 0.1687, 0.3291, 0.5981], ["Ga", 0.3326, 0.6631, 0.6005], ["Ga", 0.3363, 0.164, 0.6012], ["Ga", 0.5013, 0.4944, 0.5987], ["Ga", 0.6663, 0.828, 0.5975], ["Ga", 0.5006, 0.9962, 0.5988], ["Ga", 0.6677, 0.3302, 0.6005], ["Ga", 0.8365, 0.6623, 0.6011], ["Ga", 0.8336, 0.1626, 0.5977], ["N", 0.1664, 0.6632, 0.5859], ["N", 0.3333, 0.9959, 0.5863], ["N", 0.169, 0.1629, 0.5855], ["N", 0.3352, 0.497, 0.5856], ["N", 0.4999, 0.8299, 0.5853], ["N", 0.5022, 0.329, 0.5858], ["N", 0.6684, 0.6617, 0.5856], ["N", 0.8353, 0.9964, 0.5853], ["N", 0.667, 0.1642, 0.5858], ["N", 0.8341, 0.4945, 0.5861], ["N", 0.0023, 0.8293, 0.5858], ["N", 0.0015, 0.3311, 0.5859], ["Ga", 0.1666, 0.6665, 0.5443], ["Ga", 0.3328, 0.9994, 0.5444], ["Ga", 0.1675, 0.1662, 0.5439], ["Ga", 0.3339, 0.5003, 0.544], ["Ga", 0.4994, 0.8328, 0.5438], ["Ga", 0.5003, 0.3324, 0.5442], ["Ga", 0.6673, 0.6656, 0.544], ["Ga", 0.8338, 0.9996, 0.5435], ["Ga", 0.6663, 0.1668, 0.5439], ["Ga", 0.8333, 0.4993, 0.5445], ["Ga", 0.0003, 0.8322, 0.5442], ["Ga", 0.0005, 0.3339, 0.5439], ["N", 0.0, 0.5, 0.5301], ["N", 0.1667, 0.8333, 0.5301], ["N", 0.0, 0.0, 0.5301], ["N", 0.1667, 0.3333, 0.5301], ["N", 0.3333, 0.6667, 0.5301], ["N", 0.3333, 0.1667, 0.5301], ["N", 0.5, 0.5, 0.5301], ["N", 0.6667, 0.8333, 0.5301], ["N", 0.5, 0.0, 0.5301], ["N", 0.6667, 0.3333, 0.5301], ["N", 0.8333, 0.6667, 0.5301], ["N", 0.8333, 0.1667, 0.5301], ["Ga", 0.0, 0.5, 0.4883], ["Ga", 0.1667, 0.8333, 0.4883], ["Ga", 0.0, 0.0, 0.4883], ["Ga", 0.1667, 0.3333, 0.4883], ["Ga", 0.3333, 0.6667, 0.4883], ["Ga", 0.3333, 0.1667, 0.4883], ["Ga", 0.5, 0.5, 0.4883], ["Ga", 0.6667, 0.8333, 0.4883], ["Ga", 0.5, 0.0, 0.4883], ["Ga", 0.6667, 0.3333, 0.4883], ["Ga", 0.8333, 0.6667, 0.4883], ["Ga", 0.8333, 0.1667, 0.4883], ["N", 0.1667, 0.6667, 0.4747], ["N", 0.3333, 1.0, 0.4747], ["N", 0.1667, 0.1667, 0.4747], ["N", 0.3333, 0.5, 0.4747], ["N", 0.5, 0.8333, 0.4747], ["N", 0.5, 0.3333, 0.4747], ["N", 0.6667, 0.6667, 0.4747], ["N", 0.8333, 1.0, 0.4747], ["N", 0.6667, 0.1667, 0.4747], ["N", 0.8333, 0.5, 0.4747], ["N", 0.0, 0.8333, 0.4747], ["N", 1.0, 0.3333, 0.4747], ["Ga", 0.1667, 0.6667, 0.4329], ["Ga", 0.3333, 1.0, 0.4329], ["Ga", 0.1667, 0.1667, 0.4329], ["Ga", 0.3333, 0.5, 0.4329], ["Ga", 0.5, 0.8333, 0.4329], ["Ga", 0.5, 0.3333, 0.4329], ["Ga", 0.6667, 0.6667, 0.4329], ["Ga", 0.8333, 1.0, 0.4329], ["Ga", 0.6667, 0.1667, 0.4329], ["Ga", 0.8333, 0.5, 0.4329], ["Ga", 0.0, 0.8333, 0.4329], ["Ga", 1.0, 0.3333, 0.4329], ["N", 0.0, 0.5, 0.4192], ["N", 0.1667, 0.8333, 0.4192], ["N", 0.0, 0.0, 0.4192], ["N", 0.1667, 0.3333, 0.4192], ["N", 0.3333, 0.6667, 0.4192], ["N", 0.3333, 0.1667, 0.4192], ["N", 0.5, 0.5, 0.4192], ["N", 0.6667, 0.8333, 0.4192], ["N", 0.5, 0.0, 0.4192], ["N", 0.6667, 0.3333, 0.4192], ["N", 0.8333, 0.6667, 0.4192], ["N", 0.8333, 0.1667, 0.4192], ["Ga", 0.0, 0.5, 0.3774], ["Ga", 0.1667, 0.8333, 0.3774], ["Ga", 0.0, 0.0, 0.3774], ["Ga", 0.1667, 0.3333, 0.3774], ["Ga", 0.3333, 0.6667, 0.3774], ["Ga", 0.3333, 0.1667, 0.3774], ["Ga", 0.5, 0.5, 0.3774], ["Ga", 0.6667, 0.8333, 0.3774], ["Ga", 0.5, 0.0, 0.3774], ["Ga", 0.6667, 0.3333, 0.3774], ["Ga", 0.8333, 0.6667, 0.3774], ["Ga", 0.8333, 0.1667, 0.3774], ["N", 0.1667, 0.6667, 0.3637], ["N", 0.3333, 1.0, 0.3637], ["N", 0.1667, 0.1667, 0.3637], ["N", 0.3333, 0.5, 0.3637], ["N", 0.5, 0.8333, 0.3637], ["N", 0.5, 0.3333, 0.3637], ["N", 0.6667, 0.6667, 0.3637], ["N", 0.8333, 1.0, 0.3637], ["N", 0.6667, 0.1667, 0.3637], ["N", 0.8333, 0.5, 0.3637], ["N", 0.0, 0.8333, 0.3637], ["N", 1.0, 0.3333, 0.3637], ["H", 0.3333, 1.0, 0.3419], ["H", 0.1667, 0.1667, 0.3419], ["H", 0.3333, 0.5, 0.3419], ["H", 0.5, 0.8333, 0.3419], ["H", 0.6667, 0.6667, 0.3419], ["H", 0.6667, 0.1667, 0.3419], ["H", 0.8333, 0.5, 0.3419], ["H", 0.0, 0.8333, 0.3419], ["H", 1.0, 0.3333, 0.3419], ["Ga", 0.9983, 0.5067, 0.9989], ["Ga", 0.1644, 0.8379, 0.9987], ["Ga", 0.0012, 0.0029, 0.0031], ["Ga", 0.1659, 0.3365, 0.0004], ["Ga", 0.3334, 0.6735, 0.9996], ["Ga", 0.3304, 0.1688, 0.0007], ["Ga", 0.4978, 0.5004, 0.0017], ["Ga", 0.6632, 0.8341, 0.0002], ["Ga", 0.4994, 0.009, 0.9993], ["Ga", 0.6678, 0.3387, 0.9987], ["Ga", 0.8293, 0.6713, 0.9978], ["Ga", 0.8337, 0.1705, 0.0004], ["N", 0.1657, 0.6721, 0.0131], ["N", 0.331, 0.002, 0.0132], ["N", 0.167, 0.1713, 0.0151], ["N", 0.3316, 0.5053, 0.0134], ["N", 0.499, 0.8414, 0.0134], ["N", 0.4999, 0.3333, 0.0137], ["N", 0.6642, 0.6685, 0.0141], ["N", 0.8314, 0.0021, 0.0137], ["N", 0.6674, 0.1716, 0.0131], ["N", 0.8318, 0.5056, 0.013], ["N", 0.9982, 0.8335, 0.0138], ["N", 0.9997, 0.3395, 0.013], ["Ga", 0.1664, 0.6674, 0.0549], ["Ga", 0.3328, 0.9996, 0.0552], ["Ga", 0.1673, 0.1677, 0.0561], ["Ga", 0.333, 0.501, 0.0553], ["Ga", 0.4998, 0.8345, 0.0551], ["Ga", 0.5006, 0.3331, 0.0554], ["Ga", 0.6673, 0.6671, 0.0554], ["Ga", 0.8324, 0.0, 0.0555], ["Ga", 0.6665, 0.1674, 0.0551], ["Ga", 0.8331, 0.501, 0.0547], ["Ga", 0.9996, 0.832, 0.0554], ["Ga", 0.0002, 0.3347, 0.0551], ["N", 0.0, 0.5, 0.0691], ["N", 0.1667, 0.8333, 0.0691], ["N", 0.0, 0.0, 0.0691], ["N", 0.1667, 0.3333, 0.0691], ["N", 0.3333, 0.6667, 0.0691], ["N", 0.3333, 0.1667, 0.0691], ["N", 0.5, 0.5, 0.0691], ["N", 0.6667, 0.8333, 0.0691], ["N", 0.5, 0.0, 0.0691], ["N", 0.6667, 0.3333, 0.0691], ["N", 0.8333, 0.6667, 0.0691], ["N", 0.8333, 0.1667, 0.0691], ["Ga", 0.0, 0.5, 0.1109], ["Ga", 0.1667, 0.8333, 0.1109], ["Ga", 0.0, 0.0, 0.1109], ["Ga", 0.1667, 0.3333, 0.1109], ["Ga", 0.3333, 0.6667, 0.1109], ["Ga", 0.3333, 0.1667, 0.1109], ["Ga", 0.5, 0.5, 0.1109], ["Ga", 0.6667, 0.8333, 0.1109], ["Ga", 0.5, 0.0, 0.1109], ["Ga", 0.6667, 0.3333, 0.1109], ["Ga", 0.8333, 0.6667, 0.1109], ["Ga", 0.8333, 0.1667, 0.1109], ["N", 0.1667, 0.6667, 0.1246], ["N", 0.3333, 1.0, 0.1246], ["N", 0.1667, 0.1667, 0.1246], ["N", 0.3333, 0.5, 0.1246], ["N", 0.5, 0.8333, 0.1246], ["N", 0.5, 0.3333, 0.1246], ["N", 0.6667, 0.6667, 0.1246], ["N", 0.8333, 1.0, 0.1246], ["N", 0.6667, 0.1667, 0.1246], ["N", 0.8333, 0.5, 0.1246], ["N", 0.0, 0.8333, 0.1246], ["N", 1.0, 0.3333, 0.1246], ["Ga", 0.1667, 0.6667, 0.1664], ["Ga", 0.3333, 1.0, 0.1664], ["Ga", 0.1667, 0.1667, 0.1664], ["Ga", 0.3333, 0.5, 0.1664], ["Ga", 0.5, 0.8333, 0.1664], ["Ga", 0.5, 0.3333, 0.1664], ["Ga", 0.6667, 0.6667, 0.1664], ["Ga", 0.8333, 1.0, 0.1664], ["Ga", 0.6667, 0.1667, 0.1664], ["Ga", 0.8333, 0.5, 0.1664], ["Ga", 0.0, 0.8333, 0.1664], ["Ga", 1.0, 0.3333, 0.1664], ["N", 0.0, 0.5, 0.1801], ["N", 0.1667, 0.8333, 0.1801], ["N", 0.0, 0.0, 0.1801], ["N", 0.1667, 0.3333, 0.1801], ["N", 0.3333, 0.6667, 0.1801], ["N", 0.3333, 0.1667, 0.1801], ["N", 0.5, 0.5, 0.1801], ["N", 0.6667, 0.8333, 0.1801], ["N", 0.5, 0.0, 0.1801], ["N", 0.6667, 0.3333, 0.1801], ["N", 0.8333, 0.6667, 0.1801], ["N", 0.8333, 0.1667, 0.1801], ["Ga", 0.0, 0.5, 0.2219], ["Ga", 0.1667, 0.8333, 0.2219], ["Ga", 0.0, 0.0, 0.2219], ["Ga", 0.1667, 0.3333, 0.2219], ["Ga", 0.3333, 0.6667, 0.2219], ["Ga", 0.3333, 0.1667, 0.2219], ["Ga", 0.5, 0.5, 0.2219], ["Ga", 0.6667, 0.8333, 0.2219], ["Ga", 0.5, 0.0, 0.2219], ["Ga", 0.6667, 0.3333, 0.2219], ["Ga", 0.8333, 0.6667, 0.2219], ["Ga", 0.8333, 0.1667, 0.2219], ["N", 0.1667, 0.6667, 0.2356], ["N", 0.3333, 1.0, 0.2356], ["N", 0.1667, 0.1667, 0.2356], ["N", 0.3333, 0.5, 0.2356], ["N", 0.5, 0.8333, 0.2356], ["N", 0.5, 0.3333, 0.2356], ["N", 0.6667, 0.6667, 0.2356], ["N", 0.8333, 1.0, 0.2356], ["N", 0.6667, 0.1667, 0.2356], ["N", 0.8333, 0.5, 0.2356], ["N", 0.0, 0.8333, 0.2356], ["N", 1.0, 0.3333, 0.2356], ["H", 0.3333, 1.0, 0.2574], ["H", 0.1667, 0.1667, 0.2574], ["H", 0.3333, 0.5, 0.2574], ["H", 0.5, 0.8333, 0.2574], ["H", 0.6667, 0.6667, 0.2574], ["H", 0.6667, 0.1667, 0.2574], ["H", 0.8333, 0.5, 0.2574], ["H", 0.0, 0.8333, 0.2574], ["H", 1.0, 0.3333, 0.2574], ["Hf", 0.3272, 0.325, 0.9371], ["Sc", 0.2013, 0.3464, 0.83], ["O", 0.4871, 0.051, 0.8134], ["O", 0.6635, 0.5486, 0.8498], ["Hf", 0.9822, 0.8463, 0.9369], ["Sc", 0.6722, 0.1583, 0.6633], ["O", 0.402, 0.4173, 0.8048], ["O", 0.1495, 0.0111, 0.7839], ["O", 0.5035, 0.035, 0.9585], ["Sc", 0.3325, 0.9919, 0.6635], ["O", 0.4238, 0.246, 0.9089], ["Sc", 0.3411, 0.0386, 0.9321], ["O", 0.1799, 0.866, 0.8323], ["O", 0.7032, 0.5547, 0.9056], ["N", 0.899, 0.9576, 0.9103], ["O", 0.1671, 0.9938, 0.6844], ["O", 0.8432, 0.302, 0.6862], ["O", 0.1635, 0.311, 0.9613], ["Sc", 0.5039, 0.8646, 0.9388], ["O", 0.5474, 0.7538, 0.91], ["Hf", 0.5234, 0.4441, 0.7724], ["O", 0.1276, 0.1263, 0.8445], ["O", 0.0085, 0.5996, 0.8572], ["O", 0.0002, 0.6931, 0.9101], ["O", 0.8191, 0.8225, 0.6848], ["O", 0.6663, 0.4888, 0.6845], ["O", 0.4, 0.4342, 0.7419], ["O", 0.1758, 0.4781, 0.6863], ["O", 0.0042, 0.9938, 0.6385], ["Sc", 0.17, 0.6744, 0.9368], ["O", 0.992, 0.1539, 0.6825], ["O", 0.4281, 0.4964, 0.9111], ["O", 0.6671, 0.3199, 0.641], ["O", 0.2507, 0.7657, 0.7864], ["O", 0.0059, 0.6556, 0.6859], ["Hf", 0.382, 0.6325, 0.8827], ["O", 0.6925, 0.3457, 0.9593], ["N", 0.8201, 0.684, 0.957], ["O", 0.0169, 0.3084, 0.8518], ["N", 0.3759, 0.4826, 0.857], ["Sc", 0.0, 0.4319, 0.8799], ["O", 0.5157, 0.6684, 0.6846], ["Sc", 0.0463, 0.3743, 0.7757], ["Sc", 0.6665, 0.8177, 0.7128], ["O", 0.6298, 0.8099, 0.9617], ["O", 0.8325, 0.1563, 0.6377], ["Sc", 0.6937, 0.8508, 0.7781], ["O", 0.6481, 0.0274, 0.9124], ["O", 0.532, 0.8032, 0.7453], ["Sc", 0.0165, 0.0704, 0.7671], ["O", 0.5063, 0.1408, 0.6881], ["Sc", 0.3063, 0.9655, 0.7908], ["Sc", 0.5021, 0.3195, 0.6683], ["Hf", 0.1711, 0.1527, 0.6637], ["O", 0.4846, 0.4814, 0.9625], ["O", 0.5979, 0.3185, 0.776], ["Hf", 0.5367, 0.6022, 0.8282], ["O", 0.1725, 0.9693, 0.9031], ["N", 0.3375, 0.1637, 0.6413], ["O", 0.0106, 0.0038, 0.9638], ["O", 0.355, 0.8412, 0.6879], ["Sc", 0.3553, 0.6814, 0.7702], ["O", 0.57, 0.7624, 0.8569], ["O", 0.4388, 0.0228, 0.757], ["Sc", 0.5167, 0.4255, 0.8836], ["Sc", 0.1769, 0.6624, 0.6682], ["O", 0.6848, 0.0102, 0.7968], ["Sc", 0.5101, 0.9981, 0.7199], ["Sc", 0.8305, 0.5136, 0.9358], ["O", 0.958, 0.8437, 0.8613], ["O", 0.4977, 0.7423, 0.8037], ["O", 0.8475, 0.2799, 0.7931], ["O", 0.1835, 0.5075, 0.8072], ["O", 0.3306, 0.7018, 0.9605], ["Sc", 0.9965, 0.8126, 0.6667], ["Sc", 0.8325, 0.9854, 0.6598], ["O", 0.5063, 0.9954, 0.6388], ["Sc", 0.8384, 0.4946, 0.6668], ["Hf", 0.0726, 0.0536, 0.8843], ["Sc", 0.3438, 0.5013, 0.6599], ["O", 0.886, 0.9525, 0.8014], ["O", 0.3243, 0.8525, 0.9129], ["Sc", 0.4984, 0.8227, 0.6607], ["O", 0.169, 0.3222, 0.6381], ["N", 0.8423, 0.6559, 0.6407], ["Sc", 0.8498, 0.6428, 0.8714], ["O", 0.1602, 0.8549, 0.9578], ["O", 0.1707, 0.8228, 0.6409], ["Sc", 0.177, 0.8044, 0.8779], ["O", 0.6499, 0.6383, 0.7862], ["O", 0.5001, 0.4843, 0.639], ["N", 0.6749, 0.9831, 0.6898], ["O", 0.1475, 0.2195, 0.9104], ["Sc", 0.8718, 0.1431, 0.8205], ["O", 0.3153, 0.7462, 0.8559], ["O", 0.8419, 0.1711, 0.9604], ["Sc", 0.6165, 0.6451, 0.9376], ["Sc", 0.7102, 0.9229, 0.8876], ["Sc", 0.9886, 0.1414, 0.9409], ["Sc", 0.6727, 0.6475, 0.6607], ["Sc", 0.548, 0.9164, 0.8301], ["O", 0.8411, 0.362, 0.9086], ["Sc", 0.8552, 0.1465, 0.7178], ["O", 0.0038, 0.4906, 0.6403], ["O", 0.696, 0.1403, 0.7395], ["O", 0.182, 0.5621, 0.9006], ["Sc", 0.0029, 0.3257, 0.661], ["Sc", 0.7112, 0.1987, 0.9356], ["O", 0.3149, 0.3248, 0.6869], ["Hf", 0.6339, 0.16, 0.7792], ["O", 0.6679, 0.8264, 0.6371], ["O", 0.2044, 0.5261, 0.748], ["N", 0.3304, 0.659, 0.6404], ["O", 0.0021, 0.5383, 0.9598], ["Hf", 0.2235, 0.3937, 0.7219], ["O", 0.3239, 0.1664, 0.9611], ["O", 0.8247, 0.953, 0.743], ["N", 0.0476, 0.2437, 0.7408], ["Sc", 0.0483, 0.9452, 0.8226], ["O", 0.0624, 0.2266, 0.7975], ["O", 0.733, 0.036, 0.8523], ["Sc", 0.1712, 0.6711, 0.8243]]}, "definitions": "The barrier for holes is the channel's valence edge less the insulator's, and that for electrons is the insulator's conduction edge less the channel's. By our own rule, the glass's valence edge passes over one filled level for every 20 anions, which in oxides usually puts it 0.2 to 0.7 eV under the highest, and with nitrogen can put it further. Its conduction edge passes over up to as many empty levels that are spread over fewer than ten atoms.", "run_times": ["r²SCAN and HSE06 on the channel's crystal (4 atoms): 11 s on 16 vCPUs (Intel Xeon).", "melt, quench and vibrations of the glass with PET-MAD, 6 runs (101 atoms): 1,634 to 2,618 s each on 4 vCPUs (AMD EPYC).", "r²SCAN relaxation of the glass in the DFT code, 6 runs (101 atoms): 165 to 549 s each on 16 vCPUs (Intel Xeon).", "levels of the glass in the DFT code, once with HSE06 and twice with dielectric-dependent PBE0, 6 runs (101 atoms): 316 to 961 s each on 16 vCPUs (Intel Xeon).", "melt and quench of the insulator on the channel with PET-MAD, 10 runs (290 atoms): 712 to 1,581 s each on 16 vCPUs (AMD EPYC, Intel Xeon).", "r²SCAN relaxation of the stack in the DFT code, 10 runs (380 atoms): 387 to 1,246 s each on 16 vCPUs (Intel Xeon)."]}